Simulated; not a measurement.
{"formula": "Pt5InSn", "space_group": "P4/mmm", "property": "electric field gradients and quadrupole couplings", "method": {"name": "r²SCAN", "program": "dft", "known_error": "These runs use's own PAW data, which differ from the ground state's."}, "notes": ["The gradients are for atoms at rest. Vzz is the tensor's principal value of largest size. A coupling is the size of eQVzz/h, for the isotope's tabulated quadrupole moment Q (Stone, IAEA, INDC(NDS)-0833, 2021). A site's number counts its element's sites in the structure's order.", "Spin–orbit coupling is left out, which can move the gradients at and beside Pt, In and Sn. In our tests it moved some heavy elements' by next to nothing, and Bi's in Bi₂Se₃ by over half."], "caution": "Some of these results are doubtful; see the notes after them.", "structure": {"cell": {"a": 3.994, "c": 7.691}, "sites": [["Pt", "1a", 0, 0, 0], ["Pt", "4i", 0, 0.5, 0.263], ["In", "1c", 0.5, 0.5, 0], ["Sn", "1b", 0, 0, 0.5]], "relaxed_in": "r²SCAN", "starting_structure": "a calculated one from the Alexandria database"}, "values": {"sites": {"Pt1": {"Vzz_1e21_V_per_m2": -10.7, "asymmetry": 0.0, "Vzz_axis": "along c"}, "Pt2": {"Vzz_1e21_V_per_m2": 10.5, "asymmetry": 0.66, "Vzz_axis": "along c"}, "In": {"Vzz_1e21_V_per_m2": -1.19, "asymmetry": 0.0, "isotope": "115In", "quadrupole_coupling_size_MHz": 22.2, "highest_NQR_line_MHz": 3.69}, "Sn": {"Vzz_1e21_V_per_m2": -5.94, "asymmetry": 0.0}}}, "ground_state": {"method": "r²SCAN", "program": "dft", "energy_above_hull_meV_per_atom": 42, "magnetic_order": "none"}, "notes_on_the_results": {"notes": ["By Löwdin's projections in the DFT code, Pt1's d orbitals hold 9.10 electrons, and dxy + dx²−y² − (dxz + dyz)/2 − dz² is +0.02, with z along the axis of Vzz; Pt2's d orbitals hold 9.08 electrons, and dxy + dx²−y² − (dxz + dyz)/2 − dz² is −0.06, with z along the axis of Vzz. These counts move charge from anions to cations, so they compare only between sites with like neighbours, and to about 0.03 electron. A positive imbalance makes Vzz more positive, but uneven p orbitals, which aren't counted, often outweigh it.", "The gradient at Pt1 and Pt2 is what is left of large parts that cancel.", "At In and Sn, a coarser mesh of k-points may change the gradient by up to a quarter, or by 0.04 × 10²¹ V/m² where it is small.", "We haven't compared a gradient at Pt1 and Pt2 with measurement, so the known error doesn't cover it."]}, "run_times": {"this_property": ["r²SCAN single point with electric field gradients (7 atoms, 3,150 k-points): 53 s on 4 vCPUs (Intel Xeon).", "r²SCAN single point with electric field gradients on a coarser k-mesh as a check (7 atoms, 1,452 k-points): 51 s on 4 vCPUs (Intel Xeon).", "r²SCAN single point (7 atoms, 810 k-points): 21 s on 4 vCPUs (AMD EPYC).", "Together these used 8.3 vCPU-minutes."]}}